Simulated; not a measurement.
{"formula": "LiYSiO4", "space_group": "P2_1/c", "property": "dielectric response", "method": {"name": "r²SCAN perturbation theory, at 0 K", "program": "dft", "known_error": "In our tests against measurements, in r²SCAN, electronic permittivities of main-group and closed-shell compounds were typically 4% too high (65 crystals), and static ones under 20 were 4% off (85, mostly measured at room temperature)."}, "notes": ["The indices and the reflectance, at normal incidence, hold well below the gap and above the vibrations, and the polarisability is by Clausius and Mossotti's relation. A single permittivity is a mean over directions, and the single index and the reflectance follow from the mean electronic permittivity. The principal indices are listed lowest first, and the birefringence is their spread.", "Tensors have x along a and y in the plane of a and b, and a Born tensor is that of the atom at its site's listed position, with a row for each direction of the field. An element's sites are numbered in the structure's order.", "The listed frequencies are harmonic, at Γ and transverse, with each degenerate set given once. Stability away from Γ wasn't calculated.", "The remaining notes are on the crystal's structure and ground state.", "The gap in r²SCAN is typically 20 to 30% too narrow, by our tests."], "structure": {"cell": {"a": 5.405, "b": 6.181, "c": 10.835, "beta": 113.59}, "sites": [["Li", "4e", 0.0799, 0.1337, 0.4305], ["Y", "4e", 0.4465, 0.6177, 0.6523], ["Si", "4e", 0.0947, 0.6512, 0.3588], ["O", "4e", 0.1843, 0.6633, 0.9747], ["O", "4e", 0.2252, 0.0713, 0.9447], ["O", "4e", 0.2312, 0.1402, 0.2236], ["O", "4e", 0.2393, 0.6613, 0.2518]], "relaxed_in": "r²SCAN", "starting_structure": "a calculated one from the Materials Project"}, "values": {"static_permittivity": 8.53, "electronic_permittivity": 2.99, "ionic_permittivity": 5.54, "refractive_index": 1.73, "principal_refractive_indices": [1.698, 1.734, 1.758], "birefringence": 0.06, "reflectance_below_the_gap": 0.072, "electronic_polarisability_Å3_per_formula_unit": 7.9, "static_permittivity_tensor": [[9.82, 0, -0.8], [0, 6.95, 0], [-0.8, 0, 8.83]], "electronic_permittivity_tensor": [[3.08, 0, 0.02], [0, 2.88, 0], [0.02, 0, 3.02]], "born_charges_e": [{"site": "Li", "mean": 1.08, "tensor": [[1.0, 0, -0.06], [-0.03, 1.19, 0.04], [-0.06, -0.03, 1.05]]}, {"site": "Y", "mean": 3.61, "tensor": [[3.77, -0.12, 0.05], [-0.19, 3.51, 0.24], [0.06, 0.36, 3.55]]}, {"site": "Si", "mean": 2.97, "tensor": [[3.35, -0.18, 0.09], [-0.1, 2.43, -0.1], [0.05, 0.12, 3.15]]}, {"site": "O1", "mean": -1.77, "tensor": [[-1.36, -0.18, -0.11], [-0.22, -1.84, 0.02], [-0.09, 0.07, -2.12]]}, {"site": "O2", "mean": -1.9, "tensor": [[-1.91, -0.16, 0.04], [-0.15, -1.77, -0.01], [0.03, 0.01, -2.01]]}, {"site": "O3", "mean": -2.02, "tensor": [[-2.54, 0.07, -0.47], [0.06, -1.79, -0.48], [-0.47, -0.44, -1.73]]}, {"site": "O4", "mean": -1.97, "tensor": [[-2.31, -0.05, 0.46], [-0.1, -1.73, 0.49], [0.48, 0.48, -1.88]]}], "infrared_active_frequencies_cm-1": [138, 148, 172, 175, 199, 211, 227, 232, 254, 267, 268, 283, 292, 297, 315, 322, 328, 360, 363, 376, 416, 460, 467, 483, 495, 495, 508, 529, 548, 600, 616, 843, 847, 856, 871, 905, 905, 936, 994], "permittivity_that_each_adds": [0.0, 0.15, 0.01, 0.06, 0.08, 0.04, 0.35, 0.28, 0.25, 1.55, 0.0, 0.0, 0.16, 0.68, 0.07, 0.07, 0.27, 0.05, 0.02, 0.04, 0.01, 0.04, 0.46, 0.01, 0.02, 0.04, 0.05, 0.0, 0.16, 0.01, 0.03, 0.12, 0.01, 0.0, 0.05, 0.2, 0.02, 0.16, 0.0], "other_optical_frequencies_cm-1": [84, 93, 144, 162, 181, 186, 188, 224, 230, 239, 239, 264, 268, 275, 283, 294, 327, 337, 345, 351, 362, 383, 387, 421, 437, 472, 478, 505, 525, 546, 548, 551, 591, 603, 831, 834, 873, 881, 900, 914, 950, 1002], "highest_polar_longitudinal_frequency_cm-1": 1036}, "ground_state": {"method": "r²SCAN", "program": "dft", "energy_above_hull_meV_per_atom": 0, "magnetic_order": "none"}, "notes_on_the_results": {"notes": ["Of the 5.54 that the ions add to the mean permittivity, 1.55 comes from the vibration at 267 cm⁻¹ (kinetic energy 40% O, 30% Li and 24% Y), 0.68 from that at 297 cm⁻¹ (68% O, 15% Y and 10% Si) and 0.46 from that at 467 cm⁻¹ (68% O and 22% Li). The lowest vibration that adds 0.1 or more is at 148 cm⁻¹ (79% O and 11% Li), and adds 0.15. The polar vibrations' mean frequency, weighted by what each adds and taken over inverse squares, is 285 cm⁻¹.", "The lowest optical vibration's kinetic energy is 52% Y, 34% O and 13% Si, and the highest one's 56% O and 43% Si.", "The structure's symmetry forbids piezoelectricity."]}, "run_times": {"this_property": ["r²SCAN DFPT Γ-point phonons, permittivity and Born charges with their ground state (28 atoms, 30 k-points, further k-points of its own for the field's response): 55 s on 16 vCPUs (AMD EPYC)."]}}